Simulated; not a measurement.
{"formula": "BaAl2Se2S2", "space_group": "Cccm", "property": "infrared spectrum", "method": {"name": "r²SCAN+rVV10, from the harmonic vibrations at Γ and the Born charges, with the response to a field in r²SCAN", "program": "dft", "known_error": "In our tests of r²SCAN on 200 measured infrared and Raman lines of 41 crystals, half of the frequencies were within 1.6% and nine in ten within 7%, soft ones worst, but no intensity was compared with a measurement."}, "notes": ["By symmetry, the optical modes are 5Ag + 6B1g + 5B2g + 5B3g, seen in Raman spectra alone; 3B1u + 6B2u + 6B3u, seen in infrared spectra alone; and 3Au, seen in neither.", "Only a few kinds of bond are examined in naming a mode's motion, so it may also stretch others.", "The lines are at their harmonic, transverse frequencies. Stability away from Γ wasn't calculated. Intensities are areas, averaged over directions and for a mole of the formula as it's written. A relative one has the largest as 100, and is null where symmetry forbids the line. Brackets give the direction of the field that is absorbed. Only the main shares of the kinetic energy are given.", "The remaining notes are on the crystal's structure and ground state.", "The gap in r²SCAN+rVV10 is typically 20 to 30% too narrow, by our tests."], "values": {"infrared_active_lines": 15, "strongest_line_cm-1": 377, "its_intensity_km_per_mol": 992, "total_intensity_km_per_mol": 2364, "highest_polar_longitudinal_frequency_cm-1": 483, "lines": [{"frequency_cm-1": 33, "symmetry": "B3g", "relative_intensity": null, "raman_active": true, "kinetic_energy": "Ba 76%, Se 20%"}, {"frequency_cm-1": 53, "symmetry": "B3u (∥ a)", "relative_intensity": 1, "raman_active": false, "kinetic_energy": "Se 49%, Ba 34%"}, {"frequency_cm-1": 55, "symmetry": "B2g", "relative_intensity": null, "raman_active": true, "kinetic_energy": "Se 50%, Ba 48%"}, {"frequency_cm-1": 69, "symmetry": "B2u (∥ b)", "relative_intensity": 0, "raman_active": false, "kinetic_energy": "Se 55%, S 22%, Al 20%"}, {"frequency_cm-1": 82, "symmetry": "Au", "relative_intensity": null, "raman_active": false, "kinetic_energy": "Se 71%, Al 22%"}, {"frequency_cm-1": 83, "symmetry": "B3u (∥ a)", "relative_intensity": 2, "raman_active": false, "kinetic_energy": "S 29%, Ba 27%, Al 22%"}, {"frequency_cm-1": 87, "symmetry": "B3g", "relative_intensity": null, "raman_active": true, "kinetic_energy": "Se 79%"}, {"frequency_cm-1": 94, "symmetry": "B1u (∥ c)", "relative_intensity": 6, "raman_active": false, "kinetic_energy": "Ba 63%, Se 31%"}, {"frequency_cm-1": 102, "symmetry": "B1g", "relative_intensity": null, "raman_active": true, "kinetic_energy": "Ba 99%"}, {"frequency_cm-1": 108, "symmetry": "B2g", "relative_intensity": null, "raman_active": true, "kinetic_energy": "Se 55%, Ba 34%"}, {"frequency_cm-1": 116, "symmetry": "B2u (∥ b)", "relative_intensity": 8, "raman_active": false, "kinetic_energy": "Ba 57%, S 24%"}, {"frequency_cm-1": 127, "symmetry": "B3g", "relative_intensity": null, "raman_active": true, "kinetic_energy": "Se 71%"}, {"frequency_cm-1": 137, "symmetry": "B2g", "relative_intensity": null, "raman_active": true, "kinetic_energy": "Se 50%, S 29%"}, {"frequency_cm-1": 153, "symmetry": "B2u (∥ b)", "relative_intensity": 2, "raman_active": false, "kinetic_energy": "Se 56%, S 25%"}, {"frequency_cm-1": 154, "symmetry": "B3u (∥ a)", "relative_intensity": 0, "raman_active": false, "kinetic_energy": "Se 48%, S 31%, Al 16%"}, {"frequency_cm-1": 158, "symmetry": "B3g", "relative_intensity": null, "raman_active": true, "kinetic_energy": "S 87%"}, {"frequency_cm-1": 162, "symmetry": "B2g", "relative_intensity": null, "raman_active": true, "kinetic_energy": "S 67%, Se 24%"}, {"frequency_cm-1": 168, "symmetry": "B1g", "relative_intensity": null, "raman_active": true, "kinetic_energy": "S 52%, Al 47%"}, {"frequency_cm-1": 172, "symmetry": "Ag", "relative_intensity": null, "raman_active": true, "kinetic_energy": "S 53%, Al 47%"}, {"frequency_cm-1": 185, "symmetry": "Au", "relative_intensity": null, "raman_active": false, "kinetic_energy": "S 87%"}, {"frequency_cm-1": 188, "symmetry": "B1u (∥ c)", "relative_intensity": 9, "raman_active": false, "kinetic_energy": "S 82%"}, {"frequency_cm-1": 192, "symmetry": "B1g", "relative_intensity": null, "raman_active": true, "kinetic_energy": "Se 91%"}, {"frequency_cm-1": 196, "symmetry": "Ag", "relative_intensity": null, "raman_active": true, "kinetic_energy": "Se 90%"}, {"frequency_cm-1": 237, "symmetry": "B3u (∥ a)", "relative_intensity": 2, "raman_active": false, "kinetic_energy": "S 46%, Se 41%"}, {"frequency_cm-1": 240, "symmetry": "B2u (∥ b)", "relative_intensity": 0, "raman_active": false, "kinetic_energy": "Se 45%, S 43%"}, {"frequency_cm-1": 300, "symmetry": "B3g", "relative_intensity": null, "raman_active": true, "kinetic_energy": "Al 82%, Se 18%", "motion": "stretches Al–Se"}, {"frequency_cm-1": 302, "symmetry": "B2g", "relative_intensity": null, "raman_active": true, "kinetic_energy": "Al 79%, Se 21%", "motion": "stretches Al–Se"}, {"frequency_cm-1": 319, "symmetry": "Ag", "relative_intensity": null, "raman_active": true, "kinetic_energy": "S 73%, Al 20%"}, {"frequency_cm-1": 324, "symmetry": "B1g", "relative_intensity": null, "raman_active": true, "kinetic_energy": "S 77%, Al 17%"}, {"frequency_cm-1": 364, "symmetry": "Ag", "relative_intensity": null, "raman_active": true, "kinetic_energy": "Al 53%, S 47%", "motion": "stretches Al–S"}, {"frequency_cm-1": 365, "symmetry": "B1g", "relative_intensity": null, "raman_active": true, "kinetic_energy": "Al 52%, S 47%", "motion": "stretches Al–S"}, {"frequency_cm-1": 374, "symmetry": "B1u (∥ c)", "relative_intensity": 45, "raman_active": false, "kinetic_energy": "Al 81%, Se 17%", "motion": "stretches Al–Se"}, {"frequency_cm-1": 377, "symmetry": "B3u (∥ a)", "relative_intensity": 100, "raman_active": false, "kinetic_energy": "Al 66%, S 32%", "motion": "stretches Al–S"}, {"frequency_cm-1": 377, "symmetry": "B2u (∥ b)", "relative_intensity": 3, "raman_active": false, "kinetic_energy": "Al 66%, S 32%", "motion": "stretches Al–S"}, {"frequency_cm-1": 411, "symmetry": "Au", "relative_intensity": null, "raman_active": false, "kinetic_energy": "Al 78%, Se 17%", "motion": "stretches Al–Se"}, {"frequency_cm-1": 453, "symmetry": "B2u (∥ b)", "relative_intensity": 41, "raman_active": false, "kinetic_energy": "Al 61%, S 38%", "motion": "stretches Al–S"}, {"frequency_cm-1": 454, "symmetry": "B3u (∥ a)", "relative_intensity": 17, "raman_active": false, "kinetic_energy": "Al 62%, S 38%", "motion": "stretches Al–S"}, {"frequency_cm-1": 481, "symmetry": "Ag", "relative_intensity": null, "raman_active": true, "kinetic_energy": "Al 73%, S 25%", "motion": "stretches Al–S and Al–Se"}, {"frequency_cm-1": 485, "symmetry": "B1g", "relative_intensity": null, "raman_active": true, "kinetic_energy": "Al 77%, S 21%", "motion": "stretches Al–S and Al–Se"}]}, "structure": {"cell": {"a": 6.068, "b": 11.181, "c": 11.15}, "sites": [["Ba", "4a", 0, 0, 0.25], ["Al", "8l", 0.0075, 0.2589, 0], ["Se", "8k", 0.25, 0.25, 0.3374], ["S", "8l", 0.235, 0.0963, 0]], "relaxed_in": "r²SCAN+rVV10", "starting_structure": "a calculated one, made by putting other elements into a structure from the Materials Project or the Crystallography Open Database and relaxing it with the learned potential PET-OMat"}, "ground_state": {"method": "r²SCAN+rVV10", "program": "dft", "energy_above_hull_meV_per_atom": 7, "magnetic_order": "none"}, "notes_on_the_results": {"notes": ["The Born charges, as means over directions and each element's atoms, are 2.65 for Ba, 2.33 for Al, −1.74 for Se and −1.92 for S. A line's dipole needn't follow from the mean Born charges, since their principal values run from 1.95 to 3.13 for Ba, from 1.70 to 3.26 for Al, from −2.07 to −1.21 for Se and from −2.40 to −1.54 for S."]}, "run_times": {"this_property": ["r²SCAN+rVV10 finite-difference Γ-point phonons with their ground state (14 atoms, 24 k-points): 6 s on one H100 GPU.", "r²SCAN DFPT permittivity and Born charges with their ground state (14 atoms, 24 k-points, further k-points of its own for the field's response): 73 s on 4 vCPUs (Intel Xeon Platinum 8375C).", "Together these used 4.9 vCPU-minutes and 6 s of an H100."]}}